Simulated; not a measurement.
{"formula": "Cs2PdF6", "space_group": "Fm-3m", "property": "electronic permittivity and Born charges", "method": {"name": "HSE06 perturbation theory, with the ions held, on the structure from r²SCAN", "program": "dft", "known_error": "In our tests of HSE06 on 19 crystals without moments, the electronic permittivity was typically 2% from the measured one, and at worst 35% too low."}, "notes": ["The indices and the reflectance, at normal incidence, hold well below the gap and above the vibrations, and the polarisability is by Clausius and Mossotti's relation.", "Tensors have x along a and y in the plane of a and b, and a Born tensor is that of the atom at its site's listed position, with a row for each direction of the field.", "The structure's stability wasn't tested in HSE06.", "The remaining notes are on the crystal's structure and ground state.", "In our tests on compounds of Rh, Ir, Pd, Pt or Au with oxygen or a halogen, the gap in r²SCAN was typically 30 to 50% narrower than HSE06's, which may itself be too wide."], "values": {"electronic_permittivity": 2.24, "refractive_index": 1.5, "principal_refractive_indices": [1.496, 1.496, 1.496], "birefringence": 0.0, "reflectance_below_the_gap": 0.039, "electronic_polarisability_Å3_per_formula_unit": 12.8, "electronic_permittivity_tensor": [[2.24, 0, 0], [0, 2.24, 0], [0, 0, 2.24]], "born_charges_e": [{"site": "Cs", "mean": 1.31}, {"site": "Pd", "mean": 2.64}, {"site": "F", "mean": -0.88, "tensor": [[-1.4, 0, 0], [0, -0.61, 0], [0, 0, -0.61]]}]}, "structure": {"cell": {"a": 9.012}, "sites": [["Cs", "8c", 0.25, 0.25, 0.25], ["Pd", "4a", 0, 0, 0], ["F", "24e", 0.213, 0, 0]], "relaxed_in": "r²SCAN", "starting_structure": "a measured one from the Crystallography Open Database"}, "ground_state": {"method": "r²SCAN", "program": "dft", "energy_above_hull_meV_per_atom": 0, "magnetic_order": "none"}, "run_times": {"this_property": ["HSE06 single point (9 atoms, 3×3×3 k-mesh): 8 s on 16 vCPUs (AMD EPYC).", "HSE06 DFPT permittivity and Born charges with their ground state (9 atoms, 3×3×3 k-mesh, further k-points of its own for the field's response): 31 s on 16 vCPUs (AMD EPYC).", "Together these used 10 vCPU-minutes."]}}